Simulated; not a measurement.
{"formula": "NbF5", "space_group": "C2/m", "property": "relaxed structure and ground state", "method": {"name": "BEEF-vdW", "program": "VASP 6.6.1", "in_general": "The crystal is relaxed with density functional theory in VASP, a plane-wave PAW code, using BEEF-vdW, a nonlocal van der Waals functional that was trained on molecules, solids and surfaces, with spin. DFT starts from a learned potential's guess (PET-MAD or PET-OMat) where that lies near the starting structure, and from the starting structure too where the guess goes far. A few collinear magnetic orders are tried wherever a moment survives, and the relaxation keeps the starting symmetry unless such an order lowers it. All this is at 0 K, for perfectly ordered crystals, without zero-point energy, spin–orbit coupling or a Hubbard U. VASP gives the energies, forces and stresses, and our own optimiser moves the atoms and the cell, with the stress corrected for the finite cutoff."}, "structure": {"cell": {"a": 9.822, "b": 14.688, "c": 5.295, "beta": 94.58}, "sites": [["Nb", "4g", 0, 0.2023, 0], ["Nb", "4i", 0.2602, 0, 0.7412], ["F", "4i", 0.1365, 0, 0.4549], ["F", "4i", 0.3358, 0, 0.0797], ["F", "8j", 0.1041, 0.1846, 0.3087], ["F", "8j", 0.1172, 0.2858, 0.8712], ["F", "8j", 0.1225, 0.0957, 0.8767], ["F", "8j", 0.1332, 0.4052, 0.3605]], "relaxed_in": "BEEF-vdW", "starting_structure": "a calculated one from the Materials Project", "before_relaxation": {"space_group": "C2/m", "cell": {"a": 9.51, "b": 14.378, "c": 4.941, "beta": 98.57}, "sites": [["Nb", "4g", 0, 0.2051, 0], ["Nb", "4i", 0.2626, 0, 0.7419], ["F", "4i", 0.1276, 0, 0.4227], ["F", "4i", 0.3468, 0, 0.1153], ["F", "8j", 0.1129, 0.1861, 0.3434], ["F", "8j", 0.122, 0.2904, 0.873], ["F", "8j", 0.1235, 0.0963, 0.8799], ["F", "8j", 0.1273, 0.4021, 0.3538]]}}, "values": {"volume_Å3_per_atom": 15.86, "density_g_per_cm3": 3.28, "formation_energy_eV_per_atom": -3.204, "band_gap_eV": 4.83, "least_direct_gap_eV": 4.86, "magnetic_order": "none"}, "notes_on_the_results": {"notes": ["Relaxed NbF₅: space group C2/m, 24 atoms in the primitive cell, 15.86 Å³ per atom, 3.28 g/cm³", "Neighbours: Nb1 and Nb2 have 6 F (4 at 1.85 to 1.88 and 2 at 2.11 to 2.12 Å) [NbF₆ octahedron, uneven bonds, angles 83 to 98°]. F1, F2, F3, F4 and F6 have 1 Nb at 1.85 to 1.88 Å. F5 has 2 Nb at 2.11 and 2.12 Å (174° apart).", "The strongest bonds, judged by their lengths, form separate Nb₄F₂₀ groups, and the shortest contact between those is F–F at 2.76 Å.", "Formation energy: −3.204 eV per atom, from bcc Nb (space group Im-3m) and F₂ molecules.", "Magnetism: no moments survive from a start with parallel spins.", "Band gap (BEEF-vdW): 4.83 eV, indirect, from Γ to the zone-boundary point k = (0, 1, 0). The least direct gap is 4.86 eV, at the zone-boundary point k = (0, 1, 0). Here k is in the reciprocal axes of the conventional cell."]}, "run_times": {"this_calculation": ["VASP, BEEF-vdW single point (24 atoms, 16 k-points, spin-polarised, light settings): 1.8 min on 32 vCPUs (AMD EPYC).", "The learned potential PET-OMat, finite-difference Hessian to precondition DFT's relaxation, 2 runs (24 atoms): 10 to 14 s each on 4 vCPUs (AMD EPYC).", "VASP, BEEF-vdW relaxation, 2 runs (24 atoms): 7.3 min (54 k-points, 3 steps) and 7.8 min (16 k-points, 7 steps) on 32 vCPUs.", "VASP, BEEF-vdW single point with band energies (24 atoms, 30 k-points, bands at 104 k-points): 5.4 min on 32 vCPUs (AMD EPYC).", "Together these used 12 vCPU-hours."]}}